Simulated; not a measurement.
{"formula": "K3Sc3PaS8", "space_group": "R-3m", "property": "band gap", "method": {"name": "HSE06, without phonons or spin–orbit coupling", "program": "dft", "known_error": "We have no test on such magnets, and in our tests on four magnetic dioxides of actinides HSE06 missed the measured gap by 0.3 eV on average."}, "notes": ["HSE06 with spin–orbit coupling isn't set up here for magnets.", "Spin–orbit coupling, which is left out, splits a partly filled f shell, and may change this gap markedly.", "Coordinates of k are in the reciprocal axes of the conventional cell.", "The remaining notes are on the crystal's structure and ground state.", "Few compounds of Pa have been made, so a missing competing phase is likelier than usual.", "A partly filled 5f shell has several states in r²SCAN, and a calculation can end in one that is up to 0.1 eV per atom above the lowest, with another gap and another ranking of the magnetic orders.", "r²SCAN puts the filled 5f levels of protactinium too high and the empty ones too low, so the real gap may be much wider than r²SCAN's.", "r²SCAN+rVV10 can choose the wrong magnetic order, or give one to a crystal that really has none."], "caution": "The crystal's structure or ground state is in some doubt; see the notes after the results.", "values": {"band_gap_eV": 1.43, "gap_type": "direct", "valence_top_at": "Γ", "conduction_bottom_at": "Γ", "least_direct_gap_eV": 1.43, "band_gap_with_spin_orbit_eV": null, "sizes_of_the_largest_moments_within_atomic_spheres_μB": {"Pa": 0.89}}, "structure": {"cell": {"a": 7.677, "c": 21.94}, "sites": [["K", "9d", 0.5, 0, 0.5], ["Sc", "9e", 0.5, 0, 0], ["Pa", "3a", 0, 0, 0], ["S", "6c", 0, 0, 0.2694], ["S", "18h", 0.1603, 0.8397, 0.601]], "relaxed_in": "r²SCAN+rVV10", "starting_structure": "a calculated one from the Alexandria database"}, "ground_state": {"method": "r²SCAN+rVV10", "program": "dft", "energy_above_hull_meV_per_atom": 21, "band_gap_eV": 0.14, "band_gap_with_spin_orbit_eV": 0.0, "magnetic_order": "ferromagnetic", "kind_of_order_is_decided_in_this_method": false}, "notes_on_the_results": {"notes": ["Both edges belong to the majority spin.", "The valence bands are as high at a point near k = (0.33, 0.33, 0), to within 0.01 eV.", "The remaining notes are on the crystal's structure and ground state.", "The ground state's moments on protactinium are the spins alone, without the orbital moments that spin–orbit coupling brings. The real moments on protactinium, and their order, may be quite different, or they may vanish.", "The magnetic order is undecided, since the lowest states are too close to rank with confidence. The spins lie 7.7 Å or more apart and hardly couple, so they would be paramagnetic at all but the lowest temperatures.", "The gap depends on the order: in r²SCAN+rVV10 and on the same k-points, another state, with opposed spins and no net moment, has a gap that is 0.07 eV wider."]}, "run_times": {"this_property": ["HSE06 single point with band energies, 3 runs (15 atoms, 25 k-points, spin-polarised): from 3.2 min (bands at 3 k-points) to 4.5 min (bands at 4 k-points) on 16 vCPUs (Intel Xeon), summing to 11 min.", "PBEsol+U single point, 6 runs (15 atoms, 2×2×2 k-mesh, spin-polarised): 14 s to 3.8 min each on 4 vCPUs (Intel Xeon), summing to 14 min.", "PBEsol+U search for the lowest filling of the orbitals (15 atoms, 2×2×2 k-mesh, spin-polarised, light settings): 19 s on 4 vCPUs (Intel Xeon).", "Together these used 4.0 vCPU-hours."]}}